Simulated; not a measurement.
{"formula": "ErP5O14", "space_group": "C2/c", "property": "refractive index and optical absorption", "method": {"name": "r²SCAN by independent particles, moved to HSE06's gap, without excitons, local fields, phonons or spin–orbit coupling", "program": "our DFT code", "known_error": "We have no test with 4f electrons held in the core, and in our tests on 54 other crystals with direct gaps over 1.2 eV, it missed the refractive index measured below the gap by 3% on average."}, "notes": ["The 4f electrons of Er are held in the core, so every transition from or to them is missing, and the real crystal can absorb light below these onsets.", "The onsets share the error of HSE06's gap. In our tests on 19 crystals other than halides to which it gave over 6 eV, HSE06 missed the measured gap, mostly an edge of absorption, by 0.65 eV on average, and was usually too narrow.", "The remaining notes are on the crystal's structure and ground state.", "Er is calculated as trivalent, with its 4f electrons held in the core, so their moment and levels are left out. Its PAW file is pslibrary's, regenerated with an added f projector that was set by agreement with VASP.", "The gap in r²SCAN is usually too narrow, but the 4f levels that are left out, above all Pr's and Tb's, can really lie inside a wide gap, and make the real one narrower still."], "values": {"refractive_index_at_long_wavelengths": 1.6, "electronic_permittivity": 2.55, "refractive_index_at_589_nm": 1.61, "refractive_index_at_589_nm_by_polarisation": {"perpendicular to the bc plane": 1.59, "along b": 1.61, "along c": 1.62}, "birefringence_at_long_wavelengths": 0.028, "birefringence_at_589_nm": 0.029, "abbe_number": 82, "onset_of_direct_absorption_at_1_per_μm_eV": 8.43, "onset_above_band_gap_eV": 0.94, "onset_of_direct_absorption_at_10_per_μm_eV": 8.92, "direct_absorption_at_589_nm_per_μm": 0, "efficiency_of_an_ideal_solar_cell_0.5_μm_thick_by_direct_absorption_percent": 0.0}, "structure": {"cell": {"a": 12.867, "b": 12.748, "c": 12.387, "beta": 91.37}, "sites": [["Er", "4e", 0, 0.0194, 0.25], ["Er", "4e", 0, 0.4684, 0.25], ["P", "8f", 0.0242, 0.35, 0.5337], ["P", "8f", 0.1453, 0.0339, 0.9993], ["P", "8f", 0.1492, 0.1686, 0.6031], ["P", "8f", 0.1757, 0.2478, 0.2604], ["P", "8f", 0.1827, 0.3642, 0.8907], ["O", "8f", 0.0246, 0.4, 0.4269], ["O", "8f", 0.06, 0.4043, 0.6338], ["O", "8f", 0.0771, 0.0653, 0.0883], ["O", "8f", 0.0861, 0.2407, 0.5225], ["O", "8f", 0.09, 0.1283, 0.6934], ["O", "8f", 0.0916, 0.3025, 0.9437], ["O", "8f", 0.111, 0.0385, 0.8856], ["O", "8f", 0.114, 0.154, 0.2852], ["O", "8f", 0.1264, 0.3486, 0.2314], ["O", "8f", 0.1528, 0.4528, 0.8216], ["O", "8f", 0.1933, 0.0826, 0.5259], ["O", "8f", 0.2434, 0.274, 0.8352], ["O", "8f", 0.2455, 0.2372, 0.636], ["O", "8f", 0.2495, 0.3972, 0.9929]], "relaxed_in": "r²SCAN", "starting_structure": "a calculated one from the Materials Project"}, "ground_state": {"method": "r²SCAN", "program": "our DFT code", "energy_above_hull_meV_per_atom": 0, "magnetic_order_without_4f_moments": "none"}, "notes_on_the_results": {"notes": ["Every transition is moved up by 1.21 eV, which makes the least direct gap 7.56 eV, as in HSE06. The band gap in HSE06 is 7.49 eV, and without phonons nothing is absorbed between the two.", "The transition across r²SCAN's least direct gap, at Γ, is forbidden or nearly so: its Kane energy 2|p|²/m is under 0.01 eV. The first transition at that point whose mean Kane energy is 1 eV or more lies 1.22 eV higher.", "Direct absorption that is under 1 per μm, but can still matter in a thick piece, begins at the least direct gap of 7.56 eV.", "Some polarisation reaches 1 per μm at 8.35 eV, and at 8.52 eV all of them do, a spread of 0.17 eV. The first polarisation lies at 15° from c and the last at 28° from a, 75° apart.", "Up to 15 eV, the mean ε₂, smoothed by 0.1 eV, has a peak of 3.2 at 11.2 eV."]}, "run_times": {"this_property": ["Our DFT code, HSE06 single point with band energies (80 atoms, 9 k-points, bands at 5 k-points): 8.2 min on 32 vCPUs (Intel Xeon).", "Our DFT code, r²SCAN single point with independent-particle optics (80 atoms, 18 k-points, 498 bands, k·p interpolation between the k-points): 2.2 min on 16 vCPUs (Intel Xeon).", "Our DFT code, r²SCAN single point with independent-particle optics (80 atoms, 18 k-points, 1 k-point for the optics, 175 empty bands): 80 s on 16 vCPUs (Intel Xeon).", "Together these used 5.3 vCPU-hours."]}}